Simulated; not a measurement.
{"formula": "Ir2HfAl", "space_group": "P4/mmm", "property": "optical response and colour of a metal", "method": {"name": "r²SCAN", "program": "dft", "known_error": "In our tests on 21 metals, its reflectance near 633 nm missed the measured one by 4 percentage points in the median, but by 19 to 28 in copper, TiN and AuAl₂, and in an earlier test by 38 in VN."}, "notes": ["The spectrum is that of independent particles, without local fields or spin–orbit coupling. The free electrons' damping isn't calculated, but taken as 0.1 eV. The transitions between bands are smeared by 0.1 eV, and their lifetimes, which would smooth peaks and dips, are left out.", "A reflectance is a flat surface's at normal incidence, and the colour is that of its mirror reflection in daylight. They and ε are means over polarisations. The film is free-standing and has that mean ε, and the sunlight is AM1.5G. The sphere is far smaller than the wavelength, and a value for a range is a mean over photon energy. The dip is the lowest clear local minimum from 390 to 750 nm, and its place is only rough.", "The lowest plasmon is taken as the first energy at which ε₁ rises through zero with an ε₂ under 2, or under 5 if that zero is sharp. The strongest peak of energy loss can lie far higher. Over 8 eV ε₁ often grazes zero, so the plasmon can be many eV wide, and another zero could have counted. Its energy hasn't been tested against measurement."], "caution": "The crystal's structure or ground state is in some doubt; see the notes after the results.", "structure": {"cell": {"a": 2.993, "c": 6.842}, "sites": [["Ir", "2g", 0, 0, 0.2752], ["Hf", "1c", 0.5, 0.5, 0], ["Al", "1d", 0.5, 0.5, 0.5]], "relaxed_in": "r²SCAN", "starting_structure": "a calculated one from the Alexandria database"}, "values": {"unscreened_plasma_energy_of_free_electrons_eV": 6.27, "least_unscreened_plasma_energy_over_polarisations_eV": 5.77, "polarisation_of_plasmon_and_onset": "along c", "lowest_plasmon_eV": 20.3, "interband_onset_eV": null, "reflectance_percent": {"450 nm": 48, "550 nm": 44, "633 nm": 41, "650 nm": 41}, "permittivity_at_633_nm": {"ε1": 7.2, "ε2": 13}, "dip_in_reflectance": {"wavelength_nm": 630, "reflectance_percent": 41}, "interband_ε2": {"0.5 eV": 12, "0.75 eV": 11, "1 eV": 7.1, "1.25 eV": 7.0, "1.5 eV": 8.8, "2 eV": 13, "3 eV": 15, "5 eV": 11}, "colour_CIELAB": {"L*": 72, "a*": -1, "b*": -5, "C*": 5}, "sunlight_absorbed_by_an_opaque_piece_percent": 46, "daylight_through_a_10_nm_film_percent": 29, "width_of_hyperbolic_range_eV": 0.0, "absorption_of_a_small_sphere_in_water_um2_per_um3": {"400 to 700 nm": 12, "700 to 1350 nm": 9.0}, "mean_interband_ε2_from_800_to_2500_nm": 9.0}, "ground_state": {"method": "r²SCAN", "program": "dft", "energy_above_hull_meV_per_atom": 40, "magnetic_order": "none"}, "notes_on_the_results": {"notes": ["The free electrons' plasma energy is 6.27 eV (5.8 across c and 7.1 along c). The plasmon is given for light polarised along c, where the crystal conducts best. That polarisation's ε₁ first rises through zero at 1.85 eV, but with an ε₂ of 8.5 that is too damped to count as a plasmon. The lowest zero that is sharp, or has little loss, is the plasmon at 20.30 eV.", "Up to 8 eV, the mean ε₂ of the transitions between bands has local peaks of 18 at 2.8 eV and 13 at 4.6 eV. For light polarised along c, the ε₂ of the transitions between bands is already over 1 at 0.3 eV, the lowest energy that is looked at, so no onset is given. A clear window, in which it stays under 1 just above the plasmon, is looked for only where the plasmon lies under 5 eV.", "At 633 nm, by axis, ε is 9.3 + 16i across c and 2.8 + 8.3i along c. Depending on the polarisation, it reflects 44% across c and 34% along c, a contrast of 10 points.", "Between 0.5 and 5 eV, a small sphere of it in water absorbs with its most prominent peak at 1.22 eV, where its cross-section for each volume is 13 μm² per μm³ and ε is −2.9 + 7.4i for the polarisation that absorbs most. By 5 eV that cross-section has risen further, to 38. The sphere's plasmon needs ε₁ near −3.5 and a small ε₂.", "From 5.99 eV to 6.62 eV, ε₁ is negative for one polarisation and positive for another, and that is the widest of several such stretches. But to count as hyperbolic it has to be larger in size than ε₂ in both, and no such range is 0.05 eV wide. Within that stretch it comes nearest at 6.44 eV, where ε is 3.0 + 10i across c and −0.88 + 10i along c.", "The remaining notes are on the crystal's structure and ground state.", "The crystal lies 40 meV per atom above another structure of this formula, one from OQMD in space group I4/mmm."]}, "run_times": {"this_property": ["r²SCAN single point with independent-particle optics (4 atoms, 968 k-points, 484-point k-mesh for the optics, 68 bands, k·p interpolation between the k-points): 49 s on 4 vCPUs (Intel Xeon)."]}}